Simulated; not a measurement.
{"formula": "BaZnO2", "space_group": "P3_121", "property": "infrared spectrum", "method": {"name": "r²SCAN, from the harmonic vibrations at Γ and the Born charges", "program": "dft", "known_error": "In our tests of r²SCAN on 200 measured infrared and Raman lines of 41 crystals, half of the frequencies were within 1.6% and nine in ten within 7%, soft ones worst, but no intensity was compared with a measurement."}, "notes": ["By symmetry, the optical modes are 5A1, seen in Raman spectra alone; 6A2, seen in infrared spectra alone; and 11E, seen in both Raman and infrared spectra.", "The lines are at their harmonic, transverse frequencies. Stability away from Γ wasn't calculated. Only some are described one by one, mostly the strongest. Intensities are areas, averaged over directions and for a mole of the formula as it's written. A relative one has the largest as 100. Brackets give the direction of the field that is absorbed. Only the main shares of the kinetic energy are given. A line with no motion named may still stretch bonds.", "The remaining notes are on the crystal's structure and ground state.", "The gap in r²SCAN is typically 20 to 30% too narrow, by our tests."], "caution": "Some of these results are doubtful; see the notes after them.", "values": {"infrared_active_lines": 17, "strongest_line_cm-1": 261, "its_intensity_km_per_mol": 627, "total_intensity_km_per_mol": 2298, "highest_polar_longitudinal_frequency_cm-1": 630, "lines": [{"frequency_cm-1": 76, "symmetry": "E (⊥ c)", "relative_intensity": 0, "raman_active": true, "kinetic_energy": "Ba 76%"}, {"frequency_cm-1": 138, "symmetry": "E (⊥ c)", "relative_intensity": 13, "raman_active": true, "kinetic_energy": "Zn 50%, Ba 37%"}, {"frequency_cm-1": 166, "symmetry": "E (⊥ c)", "relative_intensity": 24, "raman_active": true, "kinetic_energy": "Zn 44%, O 40%, Ba 15%"}, {"frequency_cm-1": 217, "symmetry": "A2 (∥ c)", "relative_intensity": 18, "raman_active": false, "kinetic_energy": "O 63%, Zn 31%"}, {"frequency_cm-1": 227, "symmetry": "A2 (∥ c)", "relative_intensity": 36, "raman_active": false, "kinetic_energy": "Zn 62%, O 35%"}, {"frequency_cm-1": 259, "symmetry": "A2 (∥ c)", "relative_intensity": 26, "raman_active": false, "kinetic_energy": "O 84%, Zn 16%"}, {"frequency_cm-1": 261, "symmetry": "E (⊥ c)", "relative_intensity": 100, "raman_active": true, "kinetic_energy": "O 67%, Zn 31%"}, {"frequency_cm-1": 512, "symmetry": "E (⊥ c)", "relative_intensity": 88, "raman_active": true, "kinetic_energy": "O 90%", "motion": "stretches Zn–O"}, {"frequency_cm-1": 548, "symmetry": "A2 (∥ c)", "relative_intensity": 27, "raman_active": false, "kinetic_energy": "O 88%", "motion": "stretches Zn–O"}, {"frequency_cm-1": 629, "symmetry": "E (⊥ c)", "relative_intensity": 0, "raman_active": true, "kinetic_energy": "O 97%", "motion": "stretches Zn–O"}], "all_absorbing_lines_cm-1": [76, 98, 109, 138, 138, 166, 190, 210, 217, 227, 259, 261, 269, 323, 512, 548, 629], "their_relative_intensities": [1, 0, 0, 13, 13, 24, 11, 0, 18, 36, 26, 100, 9, 1, 88, 27, 1]}, "structure": {"cell": {"a": 5.881, "c": 6.729}, "sites": [["Ba", "3a", 0.346, 0, "1/3"], ["Zn", "3b", 0.4162, 0, "5/6"], ["O", "6c", 0.1272, 0.7036, 0.9593]], "relaxed_in": "r²SCAN", "starting_structure": "a measured one from the Crystallography Open Database"}, "ground_state": {"method": "r²SCAN", "program": "dft", "energy_above_hull_meV_per_atom": 0, "magnetic_order": "none"}, "notes_on_the_results": {"notes": ["The second strongest line, at 512 cm⁻¹, is 88% as strong as the strongest, so a small error could make them change places.", "The Born charges, as means over directions and each element's atoms, are 2.65 for Ba, 1.94 for Zn and −2.29 for O."]}, "run_times": {"this_property": ["r²SCAN DFPT Γ-point phonons, permittivity and Born charges with their ground state (12 atoms, 100 k-points, 144-point k-mesh for the field's response in a reduced basis): 3.6 min on 16 vCPUs (AMD EPYC)."]}}